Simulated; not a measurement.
{"material": "amorphous Al₀.₅Ta₀.₅O₁.₄₅N₀.₃₆ on InP", "family": "amorphous insulators on silicon, germanium and other cubic channels", "design": {"channel": "InP", "host": "Al", "guest": "Ta", "share": 0.5, "nitrogen": 0.2}, "what": "one cell of amorphous Al₀.₅Ta₀.₅O₁.₄₅N₀.₃₆", "formula": "Al19Ta19N14O55", "method": "Quenched from the melt with the learned potential PET-MAD, which also gave the vibrations, and relaxed with its cell in r²SCAN (our DFT code). The gap with vibrations is from one snapshot, so its difference from the gap at rest is noisy. A gap is at Γ. It passes over one filled level for every 20 anions, and up to as many empty ones that are spread over fewer than ten atoms. The optical permittivity is from r²SCAN in VASP.", "check_against_measurements": {"summary": "This method failed its check, against internal photoemission from one group on 12 channels and photoemission from seven groups on silicon. Between channels, a change in the insulator's conduction edge over the channel's valence edge was 0.68 eV off (root mean square), where 0.5 was allowed and predicting no change gives 0.70. A change of insulator was 0.69 eV off for electrons, against 0.64, and 0.87 for holes, against 0.92. Without silica, both were about twice as far off as predicting no change. Against internal photoemission, the conduction edges of insulators other than silica lay 0.5 eV too low on silicon, on average, and 0.5 eV too high on germanium. Barriers for holes were 0.7 eV too high on average, and Al₂O₃'s and HfO₂'s on silicon 0.9 to 2.3 eV too high. Nine of the alloy channels weren't compared, SiGe among them. The channel's gap, which the barrier for electrons subtracts, is unchecked, as are the density, the permittivity and the bonds.", "properties": {}}, "caveats": ["By our own rule, a cell is partly crystallised if its cations' strongest Bragg peak is over half a perfect crystal's. Glassy ones have 0.15 to 0.4 of it, and some lie between.", "The hybrid's gaps of these glasses can miss those of real films by about 2 eV either way. Silica's is 9.9 eV against a measured 8.9 (Afanas'ev and Stesmans, 2000)."], "quench_ps": 14.7, "partly_crystallised": false, "density_g_cm3": 6.047, "optical_permittivity_zz": 4.134, "gap_ev": {"r2scan": 3.458, "hse06": 4.364, "dielectric_dependent_pbe0": 5.054, "dielectric_dependent_pbe0_with_vibrations": 5.045}, "cations": {"Al": {"anions_around": 4.526, "median_bond_angstrom": 1.84}, "Ta": {"anions_around": 5.789, "median_bond_angstrom": 2.004}}, "largest_force_left_ev_angstrom": 0.044, "structure_from_learned_potential": {"lattice_angstrom": [[11.135, 0.0, 0.0], [0.0, 11.135, 0.0], [0.0, 0.0, 11.135]], "sites_fractional": [["Ta", 0.5842, 0.9021, 0.0181], ["Al", 0.9294, 0.8769, 0.0026], ["Ta", 0.1372, 0.2419, 0.5032], ["O", 0.3034, 0.5971, 0.5913], ["Al", 0.4572, 0.6078, 0.6306], ["O", 0.4289, 0.0585, 0.6505], ["Al", 0.7749, 0.4978, 0.5077], ["Ta", 0.7569, 0.5513, 0.2403], ["O", 0.3614, 0.3097, 0.7704], ["N", 0.3352, 0.7064, 0.3236], ["O", 0.9839, 0.2523, 0.5865], ["Ta", 0.9682, 0.6334, 0.1079], ["O", 0.3216, 0.6623, 0.9263], ["O", 0.2673, 0.0735, 0.9893], ["O", 0.9566, 0.7809, 0.6465], ["O", 0.7901, 0.165, 0.7605], ["O", 0.1485, 0.3962, 0.651], ["N", 0.4432, 0.4813, 0.9775], ["Al", 0.4795, 0.9833, 0.3138], ["Ta", 0.9868, 0.3225, 0.9614], ["Al", 0.149, 0.5652, 0.6468], ["Al", 0.1769, 0.032, 0.8677], ["O", 0.5747, 0.2332, 0.7585], ["O", 0.7813, 0.6284, 0.8138], ["Ta", 0.6612, 0.7799, 0.506], ["N", 0.5219, 0.2943, 0.2349], ["O", 0.9827, 0.9833, 0.3729], ["Al", 0.9303, 0.6771, 0.7625], ["Ta", 0.1683, 0.7644, 0.9092], ["O", 0.2643, 0.8416, 0.0499], ["O", 0.9299, 0.4688, 0.4993], ["Ta", 0.6425, 0.2385, 0.3563], ["N", 0.9838, 0.7974, 0.1446], ["N", 0.5333, 0.2585, 0.9939], ["O", 0.6779, 0.3946, 0.885], ["O", 0.3126, 0.1887, 0.174], ["Ta", 0.6902, 0.218, 0.9093], ["O", 0.1522, 0.0782, 0.5311], ["Ta", 0.1904, 0.2983, 0.2177], ["Ta", 0.9632, 0.9076, 0.537], ["O", 0.3048, 0.265, 0.5325], ["O", 0.7508, 0.1715, 0.245], ["O", 0.0745, 0.2648, 0.104], ["N", 0.937, 0.5578, 0.2639], ["Ta", 0.7081, 0.2509, 0.6244], ["Ta", 0.4203, 0.8923, 0.712], ["O", 0.7191, 0.4124, 0.1354], ["O", 0.1338, 0.8537, 0.4589], ["N", 0.5288, 0.5152, 0.7496], ["O", 0.1793, 0.3974, 0.9132], ["Al", 0.8015, 0.1199, 0.1095], ["O", 0.1366, 0.6306, 0.0278], ["O", 0.5333, 0.7908, 0.1513], ["O", 0.5475, 0.5519, 0.214], ["O", 0.7637, 0.8545, 0.9769], ["O", 0.0695, 0.924, 0.9223], ["O", 0.9968, 0.548, 0.7081], ["N", 0.8389, 0.2374, 0.9993], ["O", 0.443, 0.7256, 0.7439], ["O", 0.9511, 0.3288, 0.7946], ["Al", 0.033, 0.5138, 0.3931], ["O", 0.6938, 0.6819, 0.336], ["O", 0.3469, 0.841, 0.5673], ["Al", 0.4654, 0.1768, 0.1234], ["Ta", 0.5041, 0.7017, 0.2933], ["Al", 0.9643, 0.1643, 0.7251], ["N", 0.771, 0.4088, 0.6489], ["O", 0.1391, 0.9869, 0.2119], ["O", 0.5885, 0.8632, 0.6308], ["O", 0.8039, 0.8724, 0.486], ["O", 0.2668, 0.9074, 0.8041], ["O", 0.716, 0.4288, 0.3766], ["Al", 0.4711, 0.6286, 0.8759], ["Ta", 0.2565, 0.7298, 0.4702], ["Al", 0.9536, 0.4061, 0.6503], ["Ta", 0.2688, 0.5072, 0.0113], ["O", 0.7383, 0.6397, 0.5684], ["N", 0.5594, 0.2844, 0.5319], ["O", 0.1223, 0.3809, 0.3729], ["O", 0.5531, 0.8569, 0.3772], ["N", 0.1127, 0.1684, 0.8059], ["N", 0.262, 0.4453, 0.1673], ["O", 0.9687, 0.733, 0.9105], ["O", 0.6802, 0.0635, 0.0114], ["O", 0.7691, 0.1923, 0.484], ["Al", 0.99, 0.9389, 0.2228], ["Al", 0.4963, 0.3751, 0.8514], ["Al", 0.1668, 0.0076, 0.379], ["Ta", 0.4354, 0.2234, 0.63], ["N", 0.7921, 0.6327, 0.0899], ["O", 0.5832, 0.7191, 0.9445], ["O", 0.5171, 0.6567, 0.4903], ["O", 0.9082, 0.0093, 0.1059], ["N", 0.4781, 0.0094, 0.139], ["O", 0.1176, 0.6142, 0.4851], ["Al", 0.1989, 0.3095, 0.7811], ["Al", 0.7383, 0.6974, 0.9511], ["O", 0.1581, 0.6879, 0.7619], ["O", 0.5541, 0.1, 0.3815], ["Al", 0.6947, 0.5025, 0.764], ["O", 0.9601, 0.4744, 0.0053], ["Ta", 0.5554, 0.4068, 0.1116], ["Ta", 0.2895, 0.9834, 0.1273], ["O", 0.3227, 0.9814, 0.3247], ["O", 0.9463, 0.0235, 0.6503], ["O", 0.5024, 0.933, 0.8797], ["O", 0.1489, 0.1728, 0.3425]]}, "structure_after_r2scan": {"lattice_angstrom": [[11.104, 0.028, 0.182], [0.028, 11.274, -0.058], [0.182, -0.058, 11.031]], "sites_fractional": [["Ta", 0.5844, 0.9029, 0.0159], ["Al", 0.929, 0.8755, 0.0038], ["Ta", 0.1399, 0.2398, 0.5034], ["O", 0.3062, 0.5953, 0.592], ["Al", 0.4598, 0.6073, 0.6298], ["O", 0.4312, 0.0568, 0.6567], ["Al", 0.7783, 0.4983, 0.5099], ["Ta", 0.7554, 0.5502, 0.2418], ["O", 0.3634, 0.3099, 0.7702], ["N", 0.3346, 0.7081, 0.3239], ["O", 0.9826, 0.2508, 0.5864], ["Ta", 0.9685, 0.6373, 0.1111], ["O", 0.3197, 0.6605, 0.9221], ["O", 0.2677, 0.0715, 0.9853], ["O", 0.9558, 0.7792, 0.6494], ["O", 0.7936, 0.1692, 0.7567], ["O", 0.1504, 0.3922, 0.6482], ["N", 0.4427, 0.4847, 0.9797], ["Al", 0.4769, 0.9829, 0.3136], ["Ta", 0.9852, 0.3244, 0.9645], ["Al", 0.1519, 0.5604, 0.646], ["Al", 0.1761, 0.0302, 0.8659], ["O", 0.5783, 0.2319, 0.7572], ["O", 0.7836, 0.6257, 0.8164], ["Ta", 0.6658, 0.7799, 0.5013], ["N", 0.5179, 0.2988, 0.2368], ["O", 0.9851, 0.9823, 0.3772], ["Al", 0.9339, 0.6748, 0.7647], ["Ta", 0.1692, 0.7654, 0.9062], ["O", 0.2656, 0.8419, 0.0474], ["O", 0.9329, 0.4666, 0.5], ["Ta", 0.6339, 0.2375, 0.3568], ["N", 0.9816, 0.7994, 0.1466], ["N", 0.5293, 0.2596, 0.995], ["O", 0.6732, 0.3956, 0.8885], ["O", 0.3112, 0.1898, 0.1723], ["Ta", 0.6871, 0.2185, 0.9087], ["O", 0.1516, 0.0774, 0.5297], ["Ta", 0.1858, 0.2961, 0.2157], ["Ta", 0.9658, 0.9062, 0.5428], ["O", 0.309, 0.2552, 0.5332], ["O", 0.74, 0.1686, 0.2395], ["O", 0.0692, 0.2616, 0.1044], ["N", 0.936, 0.5588, 0.2664], ["Ta", 0.7143, 0.2527, 0.6211], ["Ta", 0.4248, 0.8899, 0.7096], ["O", 0.717, 0.4151, 0.1348], ["O", 0.1334, 0.8516, 0.4626], ["N", 0.5297, 0.5148, 0.7489], ["O", 0.1794, 0.3991, 0.9111], ["Al", 0.7996, 0.1184, 0.104], ["O", 0.136, 0.6321, 0.0274], ["O", 0.5311, 0.7958, 0.1519], ["O", 0.5483, 0.5558, 0.2152], ["O", 0.7639, 0.853, 0.9785], ["O", 0.0677, 0.9237, 0.9209], ["O", 0.9988, 0.5452, 0.709], ["N", 0.8366, 0.2369, 0.9962], ["O", 0.4477, 0.7253, 0.7431], ["O", 0.9557, 0.3288, 0.7959], ["Al", 0.0363, 0.5126, 0.3916], ["O", 0.694, 0.6878, 0.3325], ["O", 0.3464, 0.8397, 0.5688], ["Al", 0.4655, 0.1794, 0.1267], ["Ta", 0.5044, 0.7061, 0.2947], ["Al", 0.9669, 0.165, 0.7266], ["N", 0.7729, 0.4094, 0.6506], ["O", 0.137, 0.9874, 0.2087], ["O", 0.5901, 0.865, 0.6288], ["O", 0.8078, 0.8719, 0.4877], ["O", 0.2663, 0.9026, 0.8044], ["O", 0.7157, 0.4353, 0.3789], ["Al", 0.4723, 0.6295, 0.8759], ["Ta", 0.256, 0.7286, 0.4742], ["Al", 0.9555, 0.4051, 0.6513], ["Ta", 0.2656, 0.5081, 0.0106], ["O", 0.7395, 0.6414, 0.5646], ["N", 0.5636, 0.287, 0.5348], ["O", 0.124, 0.3782, 0.3747], ["O", 0.5532, 0.8605, 0.3776], ["N", 0.1166, 0.1671, 0.8028], ["N", 0.2525, 0.4445, 0.1659], ["O", 0.9703, 0.7326, 0.9127], ["O", 0.6812, 0.0637, 0.0037], ["O", 0.7714, 0.1985, 0.4734], ["Al", 0.9871, 0.9408, 0.224], ["Al", 0.4961, 0.3764, 0.8528], ["Al", 0.1631, 0.0075, 0.377], ["Ta", 0.4374, 0.2196, 0.632], ["N", 0.7943, 0.6333, 0.0918], ["O", 0.5833, 0.7191, 0.9452], ["O", 0.5182, 0.6604, 0.4883], ["O", 0.9052, 0.0075, 0.1067], ["N", 0.4796, 0.0131, 0.1386], ["O", 0.1205, 0.6101, 0.4854], ["Al", 0.1994, 0.3082, 0.7801], ["Al", 0.7382, 0.6969, 0.9549], ["O", 0.1569, 0.6863, 0.759], ["O", 0.5425, 0.1035, 0.3833], ["Al", 0.6946, 0.5022, 0.7683], ["O", 0.9596, 0.4749, 0.0081], ["Ta", 0.5528, 0.4106, 0.1124], ["Ta", 0.2898, 0.9835, 0.1233], ["O", 0.3194, 0.9807, 0.3221], ["O", 0.9492, 0.0213, 0.6589], ["O", 0.5025, 0.9304, 0.8789], ["O", 0.1444, 0.172, 0.3412]]}, "run_times": ["r²SCAN and HSE06 on the channel's crystal in our DFT code (8 atoms): 28 s on 16 vCPUs (AMD EPYC).", "melt, quench and vibrations of the glass with PET-MAD, 6 runs (107 atoms): 2,196 to 2,547 s each on 4 vCPUs (AMD EPYC).", "r²SCAN relaxation of the glass in our DFT code, 6 runs (107 atoms): 166 to 390 s each on 16 vCPUs (AMD EPYC, Intel Xeon).", "levels of the glass in our DFT code, once with HSE06 and twice with dielectric-dependent PBE0, 6 runs (107 atoms): 155 to 775 s each on 16 vCPUs (AMD EPYC, Intel Xeon).", "melt and quench of the insulator on the channel with PET-MAD, 10 runs (251 atoms): 882 to 6,106 s each on 16 vCPUs (AMD EPYC, Intel Xeon).", "r²SCAN relaxation of the stack in our DFT code, 10 runs (251 atoms): 221 to 434 s each on 16 vCPUs (AMD EPYC)."]}